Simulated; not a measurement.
{"reaction": "WO2(OtBu)2 → WO2(OtBu) + OtBu", "what": "Loss of OtBu from bis(tert-butoxo)dioxotungsten as a radical, in the gas", "ligands": {"OtBu": "tert-butoxo"}, "about": "Each species is calculated as one uncharged molecule in vacuum, in its lowest form found, whatever its form in a real solid, liquid or vapour. Molecules are chosen to fill series, and some have never been made.", "series": ["Loss of OtBu from MO2(OtBu)2 as a radical, in the gas", "Loss of X from WO2X2 as a radical, in the gas"], "method": {"program": "The DFT code, in Gaussian basis sets, with all electrons and scalar relativity (X2C).", "structures": "Shapes, conformers and spins were searched with the learned potential OrbMol-v2. The lowest few of each spin were then relaxed in PBE0-D3(BJ), which also gave the harmonic vibrations. That used x2c-TZVPPall on C and H, and the energies' basis on other atoms.", "energies": "Single points on those structures, each with a search for lower electronic states, in x2c-TZVPPall (quadruple zeta from K on) with added diffuse functions, and with no counterpoise correction. Open shells are unrestricted, and so is a singlet where that lowers it. Each species has the spin that is lowest in ωB97M-V, which is the main method. ωB97M(2) is a double hybrid. Its second-order term can fail badly for a partly filled d shell, above all in the first row.", "CCSD(T)": "On restricted Hartree–Fock orbitals, in x2c-TZVPPall, plus MP2's change on going to x2c-QZVPPall with added diffuse functions. Hf to Hg instead have cc-pwCVTZ-PP and cc-pwCVQZ-PP, with core potentials. The valence is correlated, with any shells just under it, and the rest is frozen. It isn't extrapolated to a complete basis.", "thermal_terms": "An ideal gas at 1 bar, of rigid rotors with PBE0-D3(BJ)'s unscaled harmonic vibrations. The entropy of modes under about 100 cm⁻¹ is damped by Grimme's formula. Only one conformer counts, so entropies and free energies of floppy molecules are rough. All the methods share these terms, and the spin–orbit shift.", "charges_and_bond_orders": "Intrinsic charges and spin populations come from the DFT code's own form of intrinsic atomic orbitals, and bond orders are Wiberg–Mayer indices in similar orbitals.", "spin_orbit_coupling": "Its shift is that of self-consistent two-component PBE0, in a triple-zeta basis with spin–orbit core potentials on heavy atoms. A light degenerate radical has its first-order lowering instead, and a free F, Cl or Br atom has its hydride's shift plus that lowering (an atom's from the DFT code's built-in PBE atom)."}, "check_against_measurements": "This reaction counts as unchecked, as the check had too few cases like it. On 30 measured transition metals' bond enthalpies (nearly all to F, Cl or methyl, and none of them to Zr or Hf), ωB97M-V is off by a mean of 18 kJ/mol (4.8%), and passes the marks that were set beforehand.", "check_of_the_search": "Of 139 random reactions that were searched again, with 2.5 times the effort and other random starts, 0 of 263 species and 2 of 32 saddles came out over 4 kJ/mol lower. The largest fall in a barrier was 41 kJ/mol (13%). The reaction enthalpies moved by a mean of 0.1 kJ/mol (0.04%). That leaves out 1 whose repeat hadn't ended.", "products_less_reactants": {"enthalpy_at_298_K_kJ_per_mol": {"ωB97M-V": 453.5, "PBE0-D3(BJ)": 447.2, "r²SCAN-D4": 451.4, "ωB97M(2)": 466.0, "CCSD(T)": 465.8}, "agreement": "The 5 values agree on its sign. They span 19 kJ/mol, or 4% of ωB97M-V's.", "its_parts_kJ_per_mol": {"ωB97M-V electronic energy": 464.7, "spin–orbit shift": -1.6, "PBE0-D3(BJ) zero-point energy": -11.5, "heating to 298 K": 1.9}, "PBE0-D3(BJ)_entropy_at_298_K_J_per_mol_K": 212, "ωB97M-V_Gibbs_energy_at_1_bar_kJ_per_mol": {"298 K": 390, "500 K": 346, "700 K": 302}, "D3(BJ)_dispersion's_part_of_PBE0's_value_kJ_per_mol": 19.3}, "the_broken_bond_in_PBE0-D3(BJ)": {"ligand": "OtBu", "distances_Å": {"W–O": 1.856}, "bond_order": 0.92, "relaxed_force_constant_N_per_m": 449, "ligand's_intrinsic_charge_e": -0.31, "ligand's_Bader_charge_e": -0.52, "electronic_energy_to_part_the_unrelaxed_fragments_kJ_per_mol": 484, "their_relaxation_afterwards_kJ_per_mol": {"the rest": -18, "the ligand": -8}}, "ceilings_on_the_rate": {"method": "A rough ceiling, as no path was searched: the equilibrium constant, times the rate at which the two products would rejoin if every collision of hard spheres 5 Å across did so, and at most kT/h. A barrier to rejoining, a change of spin or the need to line up makes the real rate lower, perhaps by powers of ten. It's the forward rate alone, in the high-pressure limit, so a small molecule at a reactor's pressure can be far slower, and a surface far faster. The rates aren't checked against measurements, and an error of 10 kJ/mol changes one 8-fold at 300 °C. The methods share their entropies, whose error can be tenfold too, and isn't in the spread.", "200 °C": {"log10_of_the_rate_per_s": {"ωB97M-V": -29.1, "PBE0-D3(BJ)": -28.4, "r²SCAN-D4": -28.9, "ωB97M(2)": -30.5, "CCSD(T)": -30.5}, "spread_across_methods_in_powers_of_ten": 2.1, "in_ωB97M-V": {"set_by": "the products' parting", "ΔH_kJ_per_mol": 452, "log10_of_the_prefactor_of_exp(−ΔH/RT)_per_s": 20.8}}, "300 °C": {"log10_of_the_rate_per_s": {"ωB97M-V": -20.4, "PBE0-D3(BJ)": -19.8, "r²SCAN-D4": -20.2, "ωB97M(2)": -21.5, "CCSD(T)": -21.5}, "spread_across_methods_in_powers_of_ten": 1.7, "in_ωB97M-V": {"set_by": "the products' parting", "ΔH_kJ_per_mol": 451, "log10_of_the_prefactor_of_exp(−ΔH/RT)_per_s": 20.7}}, "400 °C": {"log10_of_the_rate_per_s": {"ωB97M-V": -14.2, "PBE0-D3(BJ)": -13.8, "r²SCAN-D4": -14.1, "ωB97M(2)": -15.2, "CCSD(T)": -15.2}, "spread_across_methods_in_powers_of_ten": 1.5, "in_ωB97M-V": {"set_by": "the products' parting", "ΔH_kJ_per_mol": 450, "log10_of_the_prefactor_of_exp(−ΔH/RT)_per_s": 20.6}}}, "species": [{"species": "WO2(OtBu)2", "name": "bis(tert-butoxo)dioxotungsten", "formula": "C8H18O4W", "spin": "singlet", "starts_relaxed": {"by the learned potential": 32, "by DFT, until clearly higher": 2}, "in_PBE0-D3(BJ)": {"bonds_to_the_centre": [{"ligand": "O", "count": 2, "distances_Å": {"W–O": 1.707}, "bond_order": 1.73, "relaxed_force_constant_N_per_m": 864, "ligand's_intrinsic_charge_e": -0.65}, {"ligand": "OtBu", "count": 2, "distances_Å": {"W–O": 1.856}, "bond_order": 0.92, "relaxed_force_constant_N_per_m": 449, "ligand's_intrinsic_charge_e": -0.31}], "angles_degrees": {"O–W–O": [108, 110]}, "centre's_charge_e": {"intrinsic": 1.92, "Bader": 2.94}, "dipole_moment_D": 4.67, "highest_filled_level_eV": -8.36, "orbital_gap_eV": 7.49, "zero_point_energy_kJ_per_mol": 678.3, "entropy_at_298_K_J_per_mol_K": 552, "strongest_harmonic_infrared_bands_[cm⁻¹,km/mol]": [[975, 372], [988, 264], [999, 490], [1197, 220], [3140, 102]], "atoms_Å": "W 0.000 0.000 0.000; O 1.636 -0.282 0.397; O -0.179 1.576 -0.632; C 1.150 -2.437 -2.417; C -0.173 -2.539 -1.681; C -1.277 -3.050 -2.586; C -0.045 -3.392 -0.430; O -0.567 -1.208 -1.290; H 1.919 -2.019 -1.765; H 1.476 -3.425 -2.746; H 1.047 -1.796 -3.294; H -1.044 -4.058 -2.933; H -1.387 -2.399 -3.454; H -2.227 -3.079 -2.051; H -0.986 -3.402 0.123; H 0.209 -4.419 -0.693; H 0.745 -3.007 0.221; C -1.838 1.826 2.531; C -2.204 0.430 2.063; C -2.660 -0.444 3.215; C -3.245 0.473 0.956; O -1.010 -0.192 1.545; H -1.463 2.423 1.698; H -2.713 2.326 2.947; H -1.068 1.776 3.302; H -2.881 -1.453 2.865; H -3.562 -0.029 3.669; H -1.883 -0.503 3.977; H -3.449 -0.533 0.585; H -2.900 1.095 0.126; H -4.178 0.898 1.327"}}, {"species": "WO2(OtBu)", "name": "(tert-butoxo)dioxotungsten", "formula": "C4H9O3W", "spin": "doublet", "⟨S²⟩_in_ωB97M-V": 0.754, "starts_relaxed": {"by the learned potential": 32, "by DFT, until clearly higher": 3}, "in_PBE0-D3(BJ)": {"bonds_to_the_centre": [{"ligand": "O", "count": 2, "distances_Å": {"W–O": 1.704}, "bond_order": 1.81, "relaxed_force_constant_N_per_m": 869, "ligand's_intrinsic_charge_e": -0.64}, {"ligand": "OtBu", "count": 1, "distances_Å": {"W–O": 1.846}, "bond_order": 0.96, "relaxed_force_constant_N_per_m": 448, "ligand's_intrinsic_charge_e": -0.3}], "angles_degrees": {"O–W–O": [112, 117, 120]}, "centre's_charge_e": {"intrinsic": 1.57, "Bader": 2.41}, "centre's_intrinsic_spin_population": 1.04, "dipole_moment_D": 5.25, "highest_filled_level_eV": -7.11, "orbital_gap_eV": 3.92, "zero_point_energy_kJ_per_mol": 345.7, "entropy_at_298_K_J_per_mol_K": 441, "strongest_harmonic_infrared_bands_[cm⁻¹,km/mol]": [[994, 196], [1013, 460], [1204, 138], [1397, 48], [3145, 63]], "atoms_Å": "W 0.000 0.000 0.000; O 1.567 -0.656 -0.133; O -0.133 1.510 -0.779; C -0.321 0.509 3.746; C -0.894 -0.644 2.941; C -0.014 -1.877 3.034; C -2.324 -0.946 3.348; O -0.947 -0.216 1.570; H 0.698 0.732 3.425; H -0.297 0.251 4.806; H -0.931 1.404 3.619; H 0.996 -1.660 2.680; H -0.427 -2.689 2.433; H 0.051 -2.218 4.068; H -2.947 -0.058 3.237; H -2.738 -1.742 2.728; H -2.357 -1.267 4.390"}}, {"species": "OtBu", "name": "tert-butoxyl radical", "formula": "C4H9O", "smiles": "CC(C)(C)[O]", "spin": "doublet", "⟨S²⟩_in_ωB97M-V": 0.754}], "run_times": ["search over shapes, conformers and spins, with the learned potential OrbMol-v2, 3 runs (14 to 31 atoms): 17 to 310 s each on 4 vCPUs (AMD EPYC, Intel Xeon).", "PBE0-D3(BJ) relaxations and vibrations, in the DFT code (31 atoms): 671 s on 16 vCPUs (AMD EPYC).", "single points in four functionals, with PBE0's charges and bond orders, in the DFT code (31 atoms): 254 s on 16 vCPUs (AMD EPYC).", "PBE0-D3(BJ) relaxations and vibrations, in the DFT code (17 atoms): 1,088 s on 8 vCPUs (AMD EPYC).", "single points in four functionals, with PBE0's charges and bond orders, in the DFT code (17 atoms): 247 s on 8 vCPUs (AMD EPYC).", "PBE0-D3(BJ) relaxations and vibrations, in the DFT code (14 atoms): 50 s on 4 vCPUs (AMD EPYC).", "single points in four functionals, with PBE0's charges and bond orders, in the DFT code (14 atoms): 85 s on 4 vCPUs (AMD EPYC).", "PBE0 single points without and with spin–orbit coupling, in the DFT code (31 atoms): 34 s on 16 vCPUs (AMD EPYC).", "CCSD(T) in a triple-zeta basis, and MP2 in a quadruple-zeta one, in the DFT code, 2 runs (17 to 31 atoms): 54 to 72 s each on one H200.", "PBE0 single points without and with spin–orbit coupling, in the DFT code (17 atoms): 105 s on 8 vCPUs (AMD EPYC).", "PBE0 single points without and with spin–orbit coupling, in the DFT code (14 atoms): 50 s on 4 vCPUs (AMD EPYC).", "CCSD(T) in a triple-zeta basis, and MP2 in a quadruple-zeta one, in the DFT code (14 atoms): 158 s on 16 vCPUs (AMD EPYC).", "PBE0-D3(BJ) single points of the two unrelaxed fragments, in the DFT code (17 atoms): 25 s on 8 vCPUs (AMD EPYC)."]}